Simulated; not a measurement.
{"formula": "ScCu2Au8", "space_group": "C2/m", "property": "orbital make-up of the electronic states", "method": {"name": "r²SCAN, with Löwdin's projections of the states", "program": "our DFT code", "known_error": "In our tests on 61 crystals, our DFT code and VASP agreed within 0.05 eV on a centre and 1 point on a share nine times in ten, but another choice of orbitals often changes a share by 10 to 60% of itself, and typically moves a centre by 0.1 eV, or by 0.3 for an early metal's d and 0.7 for a metal's p."}, "notes": ["Our DFT code projects the states on free atoms' orbitals, made orthogonal by Löwdin's method, and our own script averages over energy, so counts and shares are approximate.", "A shell's centre is the mean energy of the middle 80% of its filled states, over all its element's atoms, and its marks are the means around their 10% and 90% points. Its count includes its share of the bonds, so a formally empty shell has one too.", "Energies are from the Fermi level, and states are counted down to −12 eV, or −17 for Sc 3d. A shell may have gaps between its marks, so its centre is a mean and needn't be a level. Weight in a distant band can pull a mark far out, and the centre too.", "Densities of states are of both spins, and are converged to about 5%, except beside narrow peaks and in dips. Those at the Fermi level are averaged over about 0.1 eV, so beside a steep edge they take in its tail.", "The d shell of Sc is wide enough to take in part of the neighbours' states, so its weight in the filled states and at the Fermi level can be too high.", "These states are calculated without spin–orbit coupling, which would split Au 5d."], "caution": "Some of these results are doubtful; see the notes after them.", "values": {"filled_shells": {"Sc 3d": {"electrons_per_atom": 1.9, "centre_eV": -3.04, "lower_mark_eV": -6.5, "upper_mark_eV": -0.3}, "Cu 3d": {"electrons_per_atom": 9.8, "centre_eV": -2.33, "lower_mark_eV": -4.2, "upper_mark_eV": -1.7}, "Au 5d": {"electrons_per_atom": 9.7, "centre_eV": -4.68, "lower_mark_eV": -6.5, "upper_mark_eV": -2.6}}, "states_at_the_fermi_level_per_eV_per_atom": 0.28, "mean_states_per_eV_per_atom_in_ranges_from_the_fermi_level": {"−1.5 to 0 eV": 0.35, "−0.3 to 0 eV": 0.29, "0 to 0.3 eV": 0.28, "0 to 1.5 eV": 0.34}, "shares_at_the_fermi_level_percent": {"Sc 3d": 20, "Au 5d": 17, "Cu 3d": 6, "the rest": 56}, "states_at_the_fermi_level_per_eV_per_atom_of_its_element": {"Sc 3d": 0.63, "Cu 3d": 0.099, "Au 5d": 0.066}}, "structure": {"cell": {"a": 14.518, "b": 4.082, "c": 6.508, "beta": 108.27}, "sites": [["Sc", "2a", 0, 0, 0], ["Cu", "4i", 0.2774, 0, 0.3603], ["Au", "4i", 0.1045, 0, 0.4623], ["Au", "4i", 0.1816, 0, 0.9243], ["Au", "4i", 0.3545, 0, 0.7951], ["Au", "4i", 0.4551, 0, 0.2715]], "relaxed_in": "r²SCAN", "starting_structure": "a calculated one from the Alexandria database"}, "ground_state": {"method": "r²SCAN", "program": "our DFT code", "energy_above_hull_meV_per_atom": 28, "magnetic_order": "none"}, "notes_on_the_results": {"notes": ["Within 1.5 eV of the Fermi level the density of states, per eV and atom and averaged over about 0.1 eV, is highest (0.54) at +1.40 eV. Within 1.5 eV of the Fermi level it is lowest (0.23) at +0.35 eV.", "The rest of the states lies in shells that aren't named, such as most elements' outer s, or in no orbital, as between the atoms. At the Fermi level it is so large that the named shells are a poor description. Most metals' empty p shells aren't projected on, so their neighbours' counts and shares take in part of that weight."]}, "run_times": {"this_property": ["Our DFT code, r²SCAN single point with density of states (11 atoms, 486 k-points, 3,179-point k-mesh for the density of states): 2.6 min on 16 vCPUs (Intel Xeon)."]}}